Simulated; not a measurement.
{"material": "PtTe2", "space_group": "P-3m1 (164)", "method": "Plane-wave PAW DFT in our DFT code, on a perfect, fully ordered crystal, which may really be disordered, or stable only at another pressure or temperature. The main method, r²SCAN, relaxed it at 0 K within its space group, and searched its primitive cell for a lower electronic or magnetic state. Its Fermi surface is in r²SCAN, PBEsol, LAK (the meta-GGA of Lebeda, Aschebrock and Kümmel), HSE06 and r²SCAN with spin–orbit coupling, all from that structure and any moments, with no further search. Spin–orbit coupling is left out unless it's named. The interpolated bands were cut into sheets at a row of energies, for a thermal mean at 295 K, and Chambers's formula was summed over the electrons' semiclassical orbits on them, without magnetic breakdown. Except in any section on phonons, the scattering isn't calculated. Every state is assumed to have either the same mean free path λ or the same relaxation time, whose size then cancels from the weak-field Hall coefficient.", "definitions": "The Hall tensor R is that of E = (R B) × J, and is negative for electrons. Its mean is a third of its trace. The Hall density is 1/|eR|, from that mean, and counts the carriers only for a single round pocket. ρλ is the resistivity times an equal path, and its mean is that of the mean conductivity. The Hall mobility is the size of the mean R over the mean resistivity, so in an anisotropic metal it mixes directions. It's left out where the anisotropy is extreme, or puts it above the mobility for every choice of axes. The ballistic conductance is per area of the named plane. x lies along a, y in the plane of a and b, and z at right angles to both.", "tests": "Our tests, as shares of a Hall tensor's largest component (or of 0.5e-10 m³/C, if that is more), for assumed scattering: in the main method, finer meshes and sheets moved about 4,000 metals' tensors at 0 K by a median 0.3%, about one in 100 by over 10%, and the worst by 56%. Our own sum over the triangles stands in for the orbits where the usual sheets failed, where ρλ differs over tenfold between directions, or where the tensors at 0 and 295 K lie very far apart. In PBEsol, VASP with BoltzTraP2 repeated 131 cells of up to 8 atoms within a median 2.5% for equal paths and 5% for equal times, though a tenth were over about 20% off, and the worst 73%. The finer settings moved the mean transverse magnetoresistance at 100 T nm by a median 0.3% of itself and up to 20%, where it's over 0.001%. HSE06's k-mesh is twice as coarse as the others', and neither it nor the phonons' meshes were tested.", "lab_check": "Our Hall coefficients missed their lab check, which was fixed beforehand for equal paths. In 15 nonmagnetic compounds at room temperature, two of them silicides and none an aluminide, the main method's differed from the measured ones by a median 59%, with one sign wrong, and 5 of 14 elements' signs were wrong too. For equal times the compounds' differed by 57%, with no sign wrong. With the phonons' own scattering they differed by 39%, with no sign wrong, in the 14 that gave a value. Most of the measurements are of films or were read off figures, and three doubtful ones were left out. Other studies of three of our worst misses, which we looked for only afterwards, differ from those used by up to tenfold and lie nearer to ours, so these figures may overstate our errors up to twofold.", "series": ["The Pt–Te system: Hall coefficients", "Crystals in P-3m1 with 2 Te and 1 X in the primitive cell: Hall coefficients"], "doubts": ["Dispersion may matter to its structure, and was left out, so any weakly bound layers or chains may lie too far apart."], "with_the_phonons'_scattering": {"method": "The linearised Boltzmann equation was solved at 295 K, at each functional's own 0 K lattice and without spin–orbit coupling, with harmonic phonons and their couplings from density-functional perturbation theory. It leaves out thermal expansion, anharmonicity, defects and all other scattering. The mean free path is ρλ over the resistivity, averaged over three axes.", "by_method": {"r²SCAN": {"Hall_coefficient_1e-10_m3_C": {"field along a": -6.62, "field along c": -6.17, "mean": -6.47}, "resistivity_uohm_cm": {"along a": 32.9, "along c": 32.0, "mean": 32.6}, "mean_free_path_nm": 7.32, "Hall_mobility_cm2_V_s": 20.0, "cell_lengths_A": [4.047, 4.047, 5.51]}, "PBEsol": {"Hall_coefficient_1e-10_m3_C": {"field along a": -5.73, "field along c": -4.56, "mean": -5.34}, "resistivity_uohm_cm": {"along a": 16.8, "along c": 20.2, "mean": 17.8}, "mean_free_path_nm": 9.12, "Hall_mobility_cm2_V_s": 30.0, "cell_lengths_A": [4.044, 4.044, 5.141]}}, "no_result": {"RPBE": "It stopped with an error."}, "the_resistivity's_lab_check": "This method missed its lab check. At room temperature the main method differed from the measured phonon-limited resistivities of 10 compounds by a factor of 1.6 on average (7 too low). Studies of one compound can differ by 70%. It differed from 16 less certain values, most of which include defects' resistance, by a factor of 1.9 on average (15 too low)."}, "Hall_coefficient_at_295_K_for_assumed_scattering_1e-10_m3_C": {"r²SCAN": {"equal_mean_free_paths": {"field along a": -11.5, "field along c": -8.17, "mean": -10.4}, "equal_relaxation_times": {"field along a": -7.34, "field along c": -7.57, "mean": -7.41}}, "PBEsol": {"equal_mean_free_paths": {"field along a": -9.0, "field along c": -7.38, "mean": -8.46}, "equal_relaxation_times": {"field along a": -6.6, "field along c": -6.88, "mean": -6.7}}, "LAK": {"equal_mean_free_paths": {"field along a": -13.0, "field along c": -7.94, "mean": -11.3}, "equal_relaxation_times": {"field along a": -7.58, "field along c": -7.36, "mean": -7.51}}, "HSE06": {"equal_mean_free_paths": {"field along a": -14.7, "field along c": -9.97, "mean": -13.2}, "equal_relaxation_times": {"field along a": -7.2, "field along c": -7.93, "mean": -7.44}}, "r²SCAN with spin–orbit coupling": {"equal_mean_free_paths": {"field along a": -11.4, "field along c": -7.13, "mean": -9.98}, "equal_relaxation_times": {"field along a": -7.18, "field along c": -6.07, "mean": -6.81}}}, "its_mean_for_equal_paths": {"sign": "All 5 methods with a value have it negative, though they share that assumption.", "range_across_methods_1e-10_m3_C": 4.74, "as_percent_of_their_mean_size": 44.0}, "from_that_mean": {"r²SCAN": {"sign": "as of electrons", "Hall_density_1e22_per_cm3": 0.6, "Hall_density_per_atom": 0.156, "Hall_mobility_for_each_nm_of_path_cm2_V_s": 4.36}, "PBEsol": {"sign": "as of electrons", "Hall_density_1e22_per_cm3": 0.738, "Hall_density_per_atom": 0.192, "Hall_mobility_for_each_nm_of_path_cm2_V_s": 4.04}, "LAK": {"sign": "as of electrons", "Hall_density_1e22_per_cm3": 0.551, "Hall_density_per_atom": 0.143, "Hall_mobility_for_each_nm_of_path_cm2_V_s": 4.4}, "HSE06": {"sign": "as of electrons", "Hall_density_1e22_per_cm3": 0.475, "Hall_density_per_atom": 0.124, "Hall_mobility_for_each_nm_of_path_cm2_V_s": 4.85}, "r²SCAN with spin–orbit coupling": {"sign": "as of electrons", "Hall_density_1e22_per_cm3": 0.625, "Hall_density_per_atom": 0.163, "Hall_mobility_for_each_nm_of_path_cm2_V_s": 4.17}}, "by_band_in_r²SCAN_for_equal_paths": {"about": "The bands near the Fermi level, upwards in energy, but for those with next to no part. Two that a screw axis sticks together on a face of the zone count as one.", "bands": [{"percent_of_the_conductivity": 35.3, "part_of_the_mean_Hall_coefficient_1e-10_m3_C": 3.24}, {"percent_of_the_conductivity": 60.9, "part_of_the_mean_Hall_coefficient_1e-10_m3_C": -12.2}, {"percent_of_the_conductivity": 3.8, "part_of_the_mean_Hall_coefficient_1e-10_m3_C": -1.46}]}, "magnetoresistance": {"about": "The rise of the resistivity in a field, in % and to no finer than 0.001, for equal paths. It depends only on the field times the path. A mean is over fields and currents along x, y and z. These values have no lab check.", "transverse_mean": {"r²SCAN": {"100 T nm": 1.9, "1000 T nm": 65.0}, "PBEsol": {"100 T nm": 2.0, "1000 T nm": 61.0}, "LAK": {"100 T nm": 1.9, "1000 T nm": 68.0}, "HSE06": {"100 T nm": 2.0, "1000 T nm": 73.0}, "r²SCAN with spin–orbit coupling": {"100 T nm": 1.7, "1000 T nm": 63.0}}, "longitudinal_mean": {"r²SCAN": {"100 T nm": 1.5, "1000 T nm": 50.0}, "PBEsol": {"100 T nm": 1.5, "1000 T nm": 47.0}, "LAK": {"100 T nm": 1.4, "1000 T nm": 50.0}, "HSE06": {"100 T nm": 1.5, "1000 T nm": 54.0}, "r²SCAN with spin–orbit coupling": {"100 T nm": 1.3, "1000 T nm": 47.0}}, "in_r²SCAN_at_100_T_nm": {"field along x": {"current along x": 1.5, "current along y": 2.2, "current along z": 1.7}, "field along y": {"current along x": 2.2, "current along y": 1.5, "current along z": 1.7}, "field along z": {"current along x": 1.9, "current along y": 1.9, "current along z": 1.5}}}, "Fermi_surface": {"r²SCAN": {"rho_lambda_1e-16_ohm_m2": {"along a": 24.8, "along c": 22.2, "mean": 23.9}, "mean_speed_1e5_m_s": 6.14, "ballistic_conductance_1e15_S_m2": {"(0001)": 0.331, "(10-10)": 0.306, "(11-20)": 0.31, "(10-11)": 0.311}}, "PBEsol": {"rho_lambda_1e-16_ohm_m2": {"along a": 21.2, "along c": 20.4, "mean": 20.9}, "mean_speed_1e5_m_s": 6.35, "ballistic_conductance_1e15_S_m2": {"(0001)": 0.366, "(10-10)": 0.355, "(11-20)": 0.36, "(10-11)": 0.357}}, "LAK": {"rho_lambda_1e-16_ohm_m2": {"along a": 27.2, "along c": 23.3, "mean": 25.8}, "mean_speed_1e5_m_s": 5.94, "ballistic_conductance_1e15_S_m2": {"(0001)": 0.313, "(10-10)": 0.281, "(11-20)": 0.284, "(10-11)": 0.287}}, "HSE06": {"rho_lambda_1e-16_ohm_m2": {"along a": 28.4, "along c": 24.8, "mean": 27.1}, "mean_speed_1e5_m_s": 6.43, "ballistic_conductance_1e15_S_m2": {"(0001)": 0.295, "(10-10)": 0.268, "(11-20)": 0.27, "(10-11)": 0.273}}, "r²SCAN with spin–orbit coupling": {"rho_lambda_1e-16_ohm_m2": {"along a": 24.8, "along c": 22.4, "mean": 24.0}, "mean_speed_1e5_m_s": 5.91, "ballistic_conductance_1e15_S_m2": {"(0001)": 0.328, "(10-10)": 0.306, "(11-20)": 0.309, "(10-11)": 0.309}}}, "at_0_K": {"Hall_coefficient_1e-10_m3_C": {"r²SCAN": {"equal_mean_free_paths": {"field along a": -11.2, "field along c": -6.72, "mean": -9.7}, "equal_relaxation_times": {"field along a": -7.64, "field along c": -7.53, "mean": -7.6}}}, "largest_change_of_a_component_with_finer_meshes_and_sheets_in_r²SCAN": {"equal_mean_free_paths": {"1e-10_m3_C": 0.019, "percent_of_the_largest_component": 0.2}, "equal_relaxation_times": {"1e-10_m3_C": 0.009, "percent_of_the_largest_component": 0.1}}}, "copper_calculated_likewise": {"Hall_coefficient_at_295_K_1e-10_m3_C": {"with_the_phonons'_scattering": {"r²SCAN": -0.399, "PBEsol": -0.389, "RPBE": -0.477}, "equal_mean_free_paths": {"r²SCAN": -0.357, "PBEsol": -0.358, "LAK": -0.35, "HSE06": -0.375}, "equal_relaxation_times": {"r²SCAN": -0.452, "PBEsol": -0.453, "LAK": -0.444, "HSE06": -0.472}}, "transverse_magnetoresistance_at_100_T_nm_percent": {"r²SCAN": 0.027, "PBEsol": 0.027, "LAK": 0.027, "HSE06": 0.028}}, "structure_in_r²SCAN": {"conventional_cell": {"lengths_A": [4.0471, 4.0471, 5.5098], "angles_deg": [90.0, 90.0, 120.0]}, "primitive_vectors_A": [[4.0471, 0.0, 0.0], [-2.0235, 3.5049, 0.0], [0.0, 0.0, 5.5098]], "fractional_sites": [["Pt", 0.0, 0.0, 0.0], ["Te", 0.3333, 0.6667, 0.2479], ["Te", 0.6667, 0.3333, 0.7521]]}, "run_times": ["r²SCAN relaxation of the crystal, with a search for lower electronic states, in our DFT code (3 atoms): 63 s on 32 vCPUs (AMD EPYC).", "r²SCAN Fermi sheets at 295 K, with their orbits in a magnetic field, in our DFT code (3 atoms): 100 s on 16 vCPUs (AMD EPYC).", "r²SCAN Fermi sheets at 0 K, with their orbits in a magnetic field, in our DFT code, 2 runs (3 atoms): 25 to 41 s each on 16 vCPUs (Intel Xeon).", "PBEsol Fermi sheets at 295 K, with their orbits in a magnetic field, in our DFT code (3 atoms): 77 s on 16 vCPUs (Intel Xeon).", "LAK Fermi sheets at 295 K, with their orbits in a magnetic field, in our DFT code (3 atoms): 119 s on 16 vCPUs (Intel Xeon).", "HSE06 Fermi sheets at 295 K, with their orbits in a magnetic field, in our DFT code (3 atoms): 180 s on 16 vCPUs (Intel Xeon).", "r²SCAN with spin–orbit coupling Fermi sheets at 295 K, with their orbits in a magnetic field, in our DFT code (3 atoms): 71 s on 16 vCPUs (AMD EPYC).", "r²SCAN phonons and their Hall coefficient, in our DFT code (3 atoms): 1,078 s on 32 vCPUs (AMD EPYC 9755).", "PBEsol relaxation of the crystal, with a search for lower electronic states, in our DFT code (3 atoms): 32 s on 32 vCPUs (AMD EPYC).", "PBEsol phonons and their Hall coefficient, in our DFT code (3 atoms): 393 s on 32 vCPUs (Intel Xeon).", "RPBE relaxation of the crystal, with a search for lower electronic states, in our DFT code (3 atoms): 52 s on 32 vCPUs (AMD EPYC).", "phonons and their Hall coefficient in our DFT code, with no result as it stopped with an error, 2 runs: 140 to 163 s each on 32 vCPUs (AMD EPYC)."]}